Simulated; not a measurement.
{"formula": "TaV3Se8", "space_group": "P-6m2", "property": "magnetic moments under pressure", "method": {"name": "r²SCAN+rVV10, from cells of slightly less and more volume with the shape and atoms relaxed, at 0 K", "program": "dft", "known_error": "In our tests of r²SCAN on three strongly magnetic metals, the net moment's fall with pressure was within 12% of the measured one in two of them, but three times too small in YFe₂, and in 29 crystals whose d ln m/d ln V was 1 or more, another meta-GGA found no magnetic order in half, and typically differed by a factor of two in the rest."}, "notes": ["Its molecules, chains or layers are only weakly bound to one another, so the modulus, and any slope per GPa, is rough.", "The values leave out spin–orbit coupling.", "The remaining notes are on the crystal's structure and ground state.", "Without a U, r²SCAN+rVV10 can turn an insulating sulfide or selenide with moments into a metal, as r²SCAN did GaV₄S₈ in our tests, though most such metals had no gap in HSE06 either.", "r²SCAN+rVV10 can give a metal moments that are too large, or that the real one lacks, and can choose the wrong order."], "caution": "The crystal's structure or ground state is in some doubt; see the notes after the results.", "values": {"log_moment_slope_with_log_volume": 0.5, "hydrostatic_bulk_modulus_GPa": 33.4}, "structure": {"cell": {"a": 3.374, "c": 25.527}, "sites": [["Ta", "1a", 0, 0, 0], ["V", "1d", "1/3", "2/3", 0.5], ["V", "2h", "1/3", "2/3", 0.2522], ["Se", "2g", 0, 0, 0.4384], ["Se", "2h", "1/3", "2/3", 0.0663], ["Se", "2i", "2/3", "1/3", 0.1905], ["Se", "2i", "2/3", "1/3", 0.3136]], "relaxed_in": "r²SCAN+rVV10", "starting_structure": "a calculated one, made by putting other elements into a structure from the Materials Project or the Crystallography Open Database and relaxing it with the learned potential PET-OMat"}, "ground_state": {"method": "r²SCAN+rVV10", "program": "dft", "energy_above_hull_meV_per_atom": 29, "magnetic_order": "ferrimagnetic", "kind_of_order_is_decided_in_this_method": false}, "notes_on_the_results": {"notes": ["With 2% less and more volume (steps of 0.02 in ln V), and the shape and atoms relaxed, in the same magnetic order, the pressure changes by +0.75 and −0.59 GPa, which is a bulk modulus of 33.4 GPa. Each 1% of volume changes a by 0.12% and c by 0.76%.", "The integral of the spin density's size, which is 0.46 μB per atom, changes by −1.03% when squeezed and by +0.99% when stretched, so d ln m/d ln V is 0.50. The net moment changes by −0.009 and +0.011 μB per formula unit.", "The remaining notes are on the crystal's structure and ground state.", "Another structure of this formula, one from Alexandria in space group R-3m, lies 12 meV per atom below the crystal.", "The magnetic order is undecided, since the lowest states are too close to rank with confidence."]}, "run_times": {"this_property": ["r²SCAN+rVV10 relaxation in a fixed cell, 5 runs (12 atoms, 450 k-points, spin-polarised): from 46 s (2 steps) to 83 s (4 steps) on 16 vCPUs (AMD EPYC), summing to 5.5 min."]}}